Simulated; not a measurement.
{"formula": "Zr2Ni2InBi", "space_group": "I-42d", "property": "electronic permittivity and Born charges", "method": {"name": "HSE06 perturbation theory, with the ions held, on the structure from r²SCAN", "program": "dft", "known_error": "In our tests of HSE06 on 19 crystals without moments, the electronic permittivity was typically 2% from the measured one, and at worst 35% too low."}, "notes": ["The structure's stability wasn't tested in HSE06.", "The values leave out spin–orbit coupling.", "The remaining notes are on the crystal's structure and ground state.", "Without spin–orbit coupling, the gap in r²SCAN of a compound of Pb, Bi or Po can be far wider than the real one, as it is in PbTe and Bi₂Te₃."], "caution": "Some of these results are doubtful; see the notes after them.", "values": {"electronic_permittivity": null, "refractive_index": null, "principal_refractive_indices": null, "birefringence": null, "reflectance_below_the_gap": null, "electronic_polarisability_Å3_per_formula_unit": null, "electronic_permittivity_tensor": null, "born_charges_e": null}, "structure": {"cell": {"a": 6.171, "c": 12.371}, "sites": [["Zr", "8c", 0, 0, 0.2443], ["Ni", "8d", 0.2502, 0.25, 0.125], ["In", "4a", 0, 0, 0], ["Bi", "4b", 0, 0, 0.5]], "relaxed_in": "r²SCAN", "starting_structure": "a calculated one from the Open Quantum Materials Database"}, "ground_state": {"method": "r²SCAN", "program": "dft", "energy_above_hull_meV_per_atom": 0, "magnetic_order": "none"}, "notes_on_the_results": {"notes": ["The numbers that follow are only as calculated, and are too unsure to count as results. The response to a field didn't converge with the k-points of our usual mesh, and no finer one was run.", "Electronic permittivity ε∞, with the ions held: 19.22 in the plane of a and b and 19.16 along c, with a mean of 19.20. Well below the gap and above the vibrations, the mean gives a refractive index of 4.382, and the birefringence is 0.006, with the lower index for a field along c.", "Born charges in e, as means over directions: Zr +2.82 (principal values +2.36, +2.79 and +3.30), Ni −3.44 (principal values −3.81, −3.46 and −3.07), In +0.51, Bi +0.75.", "Where the gap without exact exchange is narrow or closed, as it is here, HSE06's electronic permittivity can be far off."]}, "run_times": {"this_property": ["HSE06 single point (12 atoms, 32 k-points): 23 s on 16 vCPUs (Intel Xeon).", "HSE06 DFPT permittivity and Born charges with their ground state (12 atoms, 32 k-points): 20 min on 16 vCPUs (Intel Xeon).", "Together these used 5.4 vCPU-hours."]}}